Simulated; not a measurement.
{"formula": "RhAsP", "space_group": "P2_1/c", "property": "effective masses", "method": {"name": "r²SCAN without spin–orbit coupling or phonons, as the bare bands' conductivity masses, averaged over each edge's carriers at 300 K", "program": "The DFT code and BoltzTraP2 26.3.1", "known_error": "We have no test on the edges of a gap that may lie between d levels, whose masses depend strongly on the functional."}, "notes": ["A carrier's mass is the harmonic mean over directions.", "The distance to the next band is the least at one k-point, among the states within 0.1 eV of the edge.", "Coordinates of k are in the reciprocal axes of the conventional cell."], "caution": "Some of these results are doubtful; see the notes after them.", "structure": {"cell": {"a": 5.92, "b": 5.962, "c": 6.033, "beta": 113.78}, "sites": [["Rh", "4e", 0.2382, 0.0067, 0.2139], ["As", "4e", 0.1673, 0.6243, 0.3114], ["P", "4e", 0.3435, 0.1254, 0.6265]], "relaxed_in": "r²SCAN", "starting_structure": "a guess, made by putting other elements into another crystal's structure, and relaxing or resizing it with learned potentials"}, "values": {"electron_mass_mₑ": 1.4, "electron_masses_by_direction_mₑ": {"at 3° from the normal to the bc plane": 0.79, "along b": 1.9, "at 3° from c": 2.6}, "electron_density_of_states_mass_mₑ": 3.1, "effective_density_of_conduction_states_at_300_K_per_cm3": 1.4e+20, "conduction_bottom_at": "near k = (0.01, 0, 0.13)", "distance_to_the_next_conduction_band_eV": 0.0, "hole_mass_mₑ": 0.39, "hole_masses_by_direction_mₑ": {"at 4° from the normal to the bc plane": 0.18, "at 4° from c": 0.75, "along b": 1.1}, "hole_density_of_states_mass_mₑ": 0.51, "effective_density_of_valence_states_at_300_K_per_cm3": 9.2e+18, "valence_top_at": "zone-boundary point k = (0.5, 0, 0)", "distance_to_the_next_valence_band_eV": 0.62}, "ground_state": {"method": "r²SCAN", "program": "dft", "energy_above_hull_meV_per_atom": 43, "magnetic_order": "none"}, "notes_on_the_results": {"notes": ["HSE06 puts the conduction bottom near k = (0.21, 0.45, 0.27), so the electrons' masses may differ from these.", "The gap of these bands, 0.23 eV, is well under HSE06's with spin–orbit coupling, 0.54, but HSE06 can overstate the gaps of such compounds, so either may be the nearer.", "The remaining notes are on the crystal's structure and ground state.", "Another structure of this formula, one from Alexandria in space group P2_1, lies 31 meV per atom below the crystal.", "In r²SCAN, a gap as narrow as this crystal's is often half the real one, or less."]}, "run_times": {"this_property": ["r²SCAN single point with band energies, 5 runs (12 atoms, 120 k-points): from 8 s to 20 s (both of those: bands at 320 k-points) on 16 vCPUs (AMD EPYC), summing to 73 s.", "r²SCAN single point with band energies (12 atoms, 120 k-points, bands at 1 k-point): 14 s on 4 vCPUs (AMD EPYC).", "BoltzTraP2, band interpolation and Boltzmann transport (12 atoms, 4 bands, 597 irreducible k-points): 9 s on 4 vCPUs (AMD EPYC).", "Together these used 21 vCPU-minutes."]}}